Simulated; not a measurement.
{"formula": "PdPt10In6", "space_group": "C2/m", "property": "electric field gradients and quadrupole couplings", "method": {"name": "r²SCAN", "program": "our DFT code", "known_error": "These runs use's own PAW data, which differ from the ground state's."}, "notes": ["The gradients are for atoms at rest. Vzz is the tensor's principal value of largest size. A coupling is the size of eQVzz/h, for the isotope's tabulated quadrupole moment Q (Stone, IAEA, INDC(NDS)-0833, 2021). A site's number counts its element's sites in the structure's order.", "Spin–orbit coupling is left out, which can move the gradients at and beside Pt and In. In our tests it moved some heavy elements' by next to nothing, and Bi's in Bi₂Se₃ by over half.", "At Pd, In1 and In2, a coarser mesh of k-points may change the gradient by up to a quarter, or by 0.04 × 10²¹ V/m² where it is small."], "caution": "Some of these results are doubtful; see the notes after them.", "values": {"sites": {"Pd": {"Vzz_1e21_V_per_m2": 9.54, "asymmetry": 0.17, "isotope": "105Pd", "quadrupole_coupling_size_MHz": 152, "highest_NQR_line_MHz": 45.4}, "Pt1": {"Vzz_1e21_V_per_m2": 17.5, "asymmetry": 0.9, "Vzz_axis": "at 66° to its shortest bond (to Pt)"}, "Pt2": {"Vzz_1e21_V_per_m2": 10.6, "asymmetry": 0.72, "Vzz_axis": "along b"}, "Pt3": {"Vzz_1e21_V_per_m2": 12.5, "asymmetry": 0.77, "Vzz_axis": "at 46° to its shortest bond (to In)"}, "Pt4": {"Vzz_1e21_V_per_m2": 14.9, "asymmetry": 0.45, "Vzz_axis": "at 56° to its shortest bond (to In)"}, "In1": {"Vzz_1e21_V_per_m2": 6.48, "asymmetry": 0.25, "isotope": "115In", "quadrupole_coupling_size_MHz": 121, "highest_NQR_line_MHz": 20.1}, "In2": {"Vzz_1e21_V_per_m2": 10.1, "asymmetry": 0.74, "isotope": "115In", "quadrupole_coupling_size_MHz": 188, "highest_NQR_line_MHz": 29.8}}}, "structure": {"cell": {"a": 8.871, "b": 12.244, "c": 5.643, "beta": 105.9}, "sites": [["Pd", "2a", 0, 0, 0], ["Pt", "4g", 0, 0.3319, 0], ["Pt", "4h", 0, 0.3323, 0.5], ["Pt", "4i", 0.3235, 0, 0.6756], ["Pt", "8j", 0.1749, 0.1677, 0.3144], ["In", "4i", 0.3456, 0, 0.1883], ["In", "8j", 0.146, 0.1592, 0.7939]], "relaxed_in": "r²SCAN", "starting_structure": "a calculated one from the Alexandria database"}, "ground_state": {"method": "r²SCAN", "program": "our DFT code", "energy_above_hull_meV_per_atom": 53, "magnetic_order": "none"}, "notes_on_the_results": {"notes": ["By Löwdin's projections in our DFT code, Pt1's d orbitals hold 9.07 electrons, and dxy + dx²−y² − (dxz + dyz)/2 − dz² is −0.04, with z along the axis of Vzz; Pt3's d orbitals hold 9.10 electrons, and dxy + dx²−y² − (dxz + dyz)/2 − dz² is 0.00, with z along the axis of Vzz; Pt4's d orbitals hold 9.10 electrons, and dxy + dx²−y² − (dxz + dyz)/2 − dz² is −0.01, with z along the axis of Vzz. These counts move charge from anions to cations, so they compare only between sites with like neighbours, and to about 0.03 electron. A positive imbalance makes Vzz more positive, but uneven p orbitals, which aren't counted, often outweigh it.", "The gradient at Pd, Pt1, Pt2, Pt3 and Pt4 is what is left of large parts that cancel. In our repeats of gradients over 0.3 × 10²¹ V/m² that passed our other checks, our DFT code's and VASP's sizes differed by over a quarter at 3 of 36 sites of Pd.", "We haven't compared a gradient at Pt1, Pt2, Pt3 and Pt4 with measurement, so the known error doesn't cover it.", "Where the asymmetry is near 1, Vzz's sign and axis say little."]}, "run_times": {"this_property": ["Our DFT code, r²SCAN single point with electric field gradients (17 atoms, 648 k-points): 40 s on 16 vCPUs (Intel Xeon).", "Our DFT code, r²SCAN single point with electric field gradients on a coarser k-mesh as a check (17 atoms, 324 k-points): 93 s on 4 vCPUs (Intel Xeon).", "Our DFT code, r²SCAN single point (17 atoms, 324 k-points): 63 s on 16 vCPUs (Intel Xeon).", "Together these used 34 vCPU-minutes."]}}